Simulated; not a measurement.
{"title": "H₂O breaking the last Si–N back bond of (*N)SiF₃, on β-Si₃N₄(10-10) with 4.5 NH₂ and 4.5 NH per nm² (after 2 HF)", "sort": "cleavage of the last back bond", "process": "chemical etching, by neutral molecules or atoms in a vacuum, with no ions, light or solvent", "equation": "(*N)SiF₃ + H₂O(g) → *NH + SiF₃(OH)(g)", "notation": "A star marks an atom that is bound to the rest of the solid, a dot a dangling bond, and (g) one molecule or atom in the gas.", "surface": "β-Si₃N₄(10-10) with 4.5 NH₂ and 4.5 NH per nm². On the reacting Si atom, F took the place of NH₂. The surface had already been through (*N)₃SiF + HF(g) → (*N)₂SiF₂ + *NH. Then came (*N)₂SiF₂ + HF(g) → (*N)SiF₃ + *NH. Each earlier step gave the lowest such product that a search found, whatever its barrier. The reacting atom also has a dative bond to *NH₂, which the step's equation leaves out.", "molecules": ["H₂O, water"], "series": [{"series": "A molecule breaks one of a surface atom's bonds (the proton's relay: none; the surface: β-Si₃N₄(10-10) with 4.5 NH₂ and 4.5 NH per nm²; the site: 1; the bond: to *N (a back bond); the atom's end groups: F₃; the atom's bonds to the solid: 1; the earlier steps: 2 × HF)", "what_changes": "the etchant", "here": "H₂O"}, {"series": "A molecule breaks one of a surface atom's bonds (the etchant: H₂O; the proton's relay: none; the atom's end groups: F₃; the atom's bonds to the solid: 1; the earlier steps: 2 × HF; the kind of bond: one to the solid)", "what_changes": "the surface and its site", "here": "β-Si₃N₄(10-10) with 4.5 NH₂ and 4.5 NH per nm²; site 1; (*N)SiF₃; bond to *N (a back bond)"}, {"series": "A molecule breaks one of a surface atom's bonds (the etchant: H₂O; the proton's relay: none; the surface: β-Si₃N₄(10-10) with 4.5 NH₂ and 4.5 NH per nm²; the site: 1; the atom's end groups at first: F; the kind of bond: one to the solid; the earlier steps' gas: HF)", "what_changes": "the number of earlier steps on that atom", "here": "2, (*N)SiF₃, bond to *N (a back bond)"}], "method": {"slab": "The slab was cut from the bulk crystal, with six planes of Si. Its lowest layers are held at the bulk's places, and their cut bonds are capped with H. Its top was annealed with the learned potential PET-MAD-S 1.6, and r²SCAN+rVV10 then chose among several forms. For this record DFT relaxed all but the 48 held atoms of the slab's 122 (Si₃₆N₅₃H₃₀F₃), in a periodic cell of 11.56 by 11.56 Å at 98° (1.32 nm²) that is 25 Å high. The cell's sides and the held atoms' places were set beforehand, with our DFT code, another plane-wave PAW code.", "dft": "Plane-wave PAW DFT in VASP 6.6.1, with a cutoff of 500 eV, the Γ point alone, Gaussian smearing of 0.01 eV and a dipole correction. Each gas is one molecule in a box, at the same cutoff. The PAW datasets are VASP's F_GW_new, H_GW, N_GW_new, O_GW_new and Si, whose projectors are applied in real space on slabs. Structures were converged on r²SCAN+rVV10's own forces, to 0.03 eV/Å unless a doubt says otherwise, by our optimiser, in which a learned potential only chooses the next point. Each energy is then a single point from a fresh start, with its total moment held at a whole number. Where a closed shell on a slab had orbitals that polarise easily, or a narrow gap, a start with opposed moments was tried too, and a triplet if that won, if the gap was narrow or, in r²SCAN+rVV10, if one atom had filled and empty levels close together. A molecule with a small gap was tried at other total moments. Other methods began from r²SCAN+rVV10's moments, and on a slab kept an open shell's total. The lowest state is given, and that search can miss a lower one. The values in HSE06-D3(BJ), rev-vdW-DF2 and RPBE are such single points on r²SCAN+rVV10's structures, and not those methods' own minima or saddles. RPBE has no dispersion term, so can put a state that dispersion binds, as it does a large adsorbed molecule, far too high. Short launches in RPBE start each run, seed its spins, and print the charges of r²SCAN+rVV10's orbitals, which they then hold still. Their energies and forces, of which VASP can warn, aren't used. HSE06's exact exchange is on VASP's coarser grid (PRECFOCK = Fast), which by an estimate puts about 1% of such cases off by 0.02 to 0.05 eV, or over 10% of a small value.", "search": "Paths were searched with the potential PET-MAD (PET-MAD-S 1.6, learned from r²SCAN without spin), with D3(BJ) added. From 1 choice of reacting atoms it relaxed 179 poses with the bonds half made, tried to climb from 26 of them to saddles, and drove the bonds from 16 other starts, and found 19 paths, repeats included. 5 of the lowest paths were then tried in DFT. The record gives one that runs downhill from the gas if there is one, and otherwise the lowest, preferring those without side reactions. Each saddle has a negative curvature in DFT, and was followed down on both sides. A lower path, or another reaction altogether, may exist. Any barrier between the gas and the path's start wasn't searched for in DFT. Beside those counts, a second search from 32 new starts, with another learned potential, offered DFT one further path. The lowest product was also sought by a second search, from new starts. Adsorbed forms were then sought again, by 114 relaxations on PET-MAD, this time also keeping those in which a proton passes to a base. DFT relaxed none of the new forms.", "clusters": "A value “on a cluster” is the slab's in HSE06-D3(BJ), plus the named method's less HSE06-D3(BJ)'s on H11F3N4OSi3, which is cut from each structure around the reacting atoms, with H on its 7 cut bonds. A gas is its own cluster. Those runs are PySCF's, all-electron and scalar-relativistic (X2C), with density fitting and no counterpoise correction. The functionals are in x2c-TZVPPall with added diffuse functions, and the VV10 and rVV10 terms are evaluated on densities that were converged without them. CCSD(T) is on restricted Hartree–Fock orbitals in x2c-TZVPPall, with a frozen core, and without the empty natural orbitals that MP2 and HSE06 hardly fill. MP2 adds those orbitals and the step to x2c-QZVPPall with diffuse functions, without extrapolating. Whatever the cluster leaves out, such as most of a molecule's binding by dispersion, stays the hybrid's. As a test of the cut, the change from r²SCAN+rVV10 to HSE06-D3(BJ) in the barrier differs by 0.01 eV between cluster and slab, or 1% of that value. In six steps of deposition, ωB97M-V's values on a cluster lay a mean 0.07 eV (6%) from its values on the whole slab in our DFT code, mostly binding more, and 0.19 eV (25%) for one adsorption.", "zero_point_terms": "They are harmonic, from the vibrations of 13 atoms at and around the reacting bonds, with all the others held. DFT's are from central differences of 0.03 Å, which soften the turning of an X–H, so that a free H₂'s or HF's reads up to about 200i cm⁻¹. "}, "known_errors": ["Where 17 saddles from the same search were set against experiments, mostly for small molecules on silicon and metals, r²SCAN+rVV10's energy from the gas was off by 0.38 eV on average (70% of their mean size), and too low in 16. Against seven measured activation energies of eliminations from silanes, halodisilanes and germanes in the gas, r²SCAN+rVV10 with zero-point terms was off by 0.18 eV on average (8%), and missed our mark on the changes between like reactions (0.28 eV off, or about 100% of their mean size). On those molecules ωB97M-V (7%) and CCSD(T) (5%) met our marks. The highest step of one atom's removal didn't predict the measured activation energies of eight whole etches of Si and SiO₂, and missed our mark. Three of those, all by halogens or their atoms, had a stage for which no path to a stable product was found, and the other five were off by 0.8 eV on average (about 80%). These checks, and any counts of repeated searches, are from calculations in our DFT code, another code. The quickest 26 of 28 steps that were searched afresh in both codes had the same sort of outcome, though in one a search found only a part of the path. Their r²SCAN+rVV10 barriers and other energies differed by a mean 0.018 eV (under 2%), and by at most 0.05 eV but for two reaction energies (0.13 and 0.28 eV), whose searches probably found different products. The other 2 weren't compared.", "In a random 44 steps with a whole barrier, a harder search from another seed moved that by a mean 0.04 eV (3%), and lowered no highest saddle by over 0.05 eV, but in two it found only a barrier 0.3 or 0.5 eV (5 or 48%) higher. Of eight with a partial or stray path, it lowered one by 1.05 eV (75% of those barriers' mean). Of 11 with no barrier, it gave a saddle in one. ", "Energies are electronic ones, extrapolated to no smearing, with no zero-point, thermal or entropy terms and no spin–orbit coupling. They hold for this slab and coverage, and the slab's size wasn't varied for this case.", "A lower adsorbed form may still lie nearby. ", "A surface that earlier steps prepared may not be in its lowest form. "], "doubts": ["Some of these results are doubtful; see the notes after them."], "reacting_bonds": {"mechanism_searched": "The reacting Si atom gains OH, and the N atom from which it parts gains H.", "site_and_mechanism": "directly", "bonds_to_form": ["Si79–O123", "N69–H124"], "bonds_to_break": ["O123–H124", "Si79–N69"], "bonds_free_to_break_or_stay": ["Si79–N104"]}, "outcome": "One saddle was found on the path. The step's largest rise is from the path's end to the products apart.", "values": [{"quantity": "barrier", "definition": "The energy of the saddle less that of the adsorbed complex. The path itself starts 0.03 eV above the latter, and no barrier between those two was calculated.", "eV": {"r²SCAN+rVV10": 0.78, "CCSD(T) on a cluster": 0.94, "HSE06-D3(BJ)": 0.9, "rev-vdW-DF2": 0.77, "RPBE": 0.86, "ωB97M-V on a cluster": 0.91}, "agreement": "The slab's 3 methods with dispersion span 0.13 eV, or 17% of r²SCAN+rVV10's value.", "zero_point_term_to_add_eV": {"r²SCAN+rVV10": -0.04}}, {"quantity": "saddle's energy from the gas", "definition": "The energy of the saddle less that of the reactants apart. It's negative where the saddle lies below the gas's level.", "eV": {"r²SCAN+rVV10": 0.12, "CCSD(T) on a cluster": 0.34, "HSE06-D3(BJ)": 0.28, "rev-vdW-DF2": 0.15, "RPBE": 0.66, "ωB97M-V on a cluster": 0.29}, "agreement": "The slab's 3 methods with dispersion agree on the sign, and span 0.16 eV, or 133% of r²SCAN+rVV10's value. RPBE, without dispersion, has the same sign as r²SCAN+rVV10.", "zero_point_term_to_add_eV": {"r²SCAN+rVV10": 0.04}}, {"quantity": "reverse barrier", "definition": "The energy of the saddle less that of the path's end.", "eV": {"r²SCAN+rVV10": 1.27, "CCSD(T) on a cluster": 1.42, "HSE06-D3(BJ)": 1.3, "rev-vdW-DF2": 1.2, "RPBE": 1.58, "ωB97M-V on a cluster": 1.36}, "agreement": "The slab's 3 methods with dispersion span 0.10 eV, or 8% of r²SCAN+rVV10's value.", "zero_point_term_to_add_eV": {"r²SCAN+rVV10": -0.09}}, {"quantity": "largest rise", "definition": "Each method's own largest rise from one state to a later one, between the reactants and the products, among the states that it calculated. In r²SCAN+rVV10 it's from the path's end to the products apart.", "eV": {"r²SCAN+rVV10": 1.09, "CCSD(T) on a cluster": 1.0, "HSE06-D3(BJ)": 1.1, "rev-vdW-DF2": 1.0, "RPBE": 0.86, "ωB97M-V on a cluster": 1.09}, "agreement": "The slab's 3 methods with dispersion span 0.10 eV, or 9% of r²SCAN+rVV10's value.", "zero_point_term_to_add_eV": {"r²SCAN+rVV10": -0.13}}, {"quantity": "adsorption energy", "definition": "The energy of the adsorbed complex less that of the reactants apart. It's negative where the gas binds, before it reacts. Only places near the reacting sites were searched.", "eV": {"r²SCAN+rVV10": -0.65, "CCSD(T) on a cluster": -0.6, "HSE06-D3(BJ)": -0.63, "rev-vdW-DF2": -0.62, "RPBE": -0.21, "ωB97M-V on a cluster": -0.62}, "agreement": "The slab's 3 methods with dispersion agree on the sign, and span 0.03 eV, or 5% of r²SCAN+rVV10's value. RPBE, without dispersion, has the same sign as r²SCAN+rVV10.", "zero_point_term_to_add_eV": {"r²SCAN+rVV10": 0.08}}, {"quantity": "reaction energy", "definition": "The energy of the products apart less that of the reactants apart. It's negative where the step releases energy. The surface after was relaxed from this path's end, and may not be in its lowest form.", "eV": {"r²SCAN+rVV10": -0.05, "CCSD(T) on a cluster": -0.08, "HSE06-D3(BJ)": 0.07, "rev-vdW-DF2": -0.05, "RPBE": -0.71, "ωB97M-V on a cluster": 0.02}, "agreement": "The slab's 3 methods with dispersion disagree on the sign, and span 0.12 eV. RPBE, without dispersion, has the same sign as r²SCAN+rVV10.", "zero_point_term_to_add_eV": {"r²SCAN+rVV10": 0.01}}, {"quantity": "reaction energy before anything leaves", "definition": "The energy of the path's end less that of the reactants apart.", "eV": {"r²SCAN+rVV10": -1.15, "CCSD(T) on a cluster": -1.08, "HSE06-D3(BJ)": -1.02, "rev-vdW-DF2": -1.05, "RPBE": -0.92, "ωB97M-V on a cluster": -1.07}, "agreement": "The slab's 3 methods with dispersion agree on the sign, and span 0.13 eV, or 11% of r²SCAN+rVV10's value. RPBE, without dispersion, has the same sign as r²SCAN+rVV10.", "zero_point_term_to_add_eV": {"r²SCAN+rVV10": 0.14}}, {"quantity": "desorption energy of what leaves", "definition": "The energy of the products apart less that of the path's end. It includes the surface's relaxation afterwards, and no barrier to it was searched for.", "eV": {"r²SCAN+rVV10": 1.09, "CCSD(T) on a cluster": 1.0, "HSE06-D3(BJ)": 1.1, "rev-vdW-DF2": 1.0, "RPBE": 0.21, "ωB97M-V on a cluster": 1.09}, "agreement": "The slab's 3 methods with dispersion agree on the sign, and span 0.10 eV, or 9% of r²SCAN+rVV10's value. RPBE, without dispersion, has the same sign as r²SCAN+rVV10.", "zero_point_term_to_add_eV": {"r²SCAN+rVV10": -0.13}}], "rate_constants": {"about": "log₁₀ of rates in s⁻¹ over one saddle at one site, by harmonic transition-state theory. Each takes its method's energies, and r²SCAN+rVV10's quantum vibrations of the atoms that the zero-point terms cover, with those under 50 cm⁻¹ raised to that. The spread is that of the methods with dispersion. It isn't the whole error, since tunnelling, other paths, anharmonic motion and the other atoms' entropy are left out. None is given where a barrier is too low for the theory, or from a molecule that the method binds by under 3kT. They haven't been checked against measurements, and aren't rates of growth or etching.", "tables": [{"of": "From the gas over the saddle. It's for a free site and an ideal gas at 1 Torr, and holds while adsorbed molecules mostly desorb again. None is given where they would mostly fill the site.", "rates": [{"celsius": 25, "log10_per_second": {"r²SCAN+rVV10": -0.5, "CCSD(T) on a cluster": -4.1, "HSE06-D3(BJ)": -3.1, "rev-vdW-DF2": -0.9, "RPBE": -9.5, "ωB97M-V on a cluster": -3.3}, "spread_in_decades": 3.6}, {"celsius": 250, "log10_per_second": {"r²SCAN+rVV10": 0.4, "CCSD(T) on a cluster": -1.7, "HSE06-D3(BJ)": -1.1, "rev-vdW-DF2": 0.1, "RPBE": -4.8, "ωB97M-V on a cluster": -1.2}, "spread_in_decades": 2.1}, {"celsius": 600, "log10_per_second": {"r²SCAN+rVV10": 0.9, "CCSD(T) on a cluster": -0.4, "HSE06-D3(BJ)": 0.0, "rev-vdW-DF2": 0.7, "RPBE": -2.2, "ωB97M-V on a cluster": -0.1}, "spread_in_decades": 1.3}]}, {"of": "From the adsorbed complex over the saddle. The molecule can desorb instead, so this doesn't rank gases by how readily they react. Another stretch of the step rises by more than this barrier, so the whole step can be slower.", "rates": [{"celsius": 25, "log10_per_second": {"r²SCAN+rVV10": -0.3, "CCSD(T) on a cluster": -3.2, "HSE06-D3(BJ)": -2.5, "rev-vdW-DF2": -0.2, "RPBE": -1.8, "ωB97M-V on a cluster": -2.6}, "spread_in_decades": 3.0}, {"celsius": 250, "log10_per_second": {"r²SCAN+rVV10": 4.8, "CCSD(T) on a cluster": 3.2, "HSE06-D3(BJ)": 3.6, "rev-vdW-DF2": 4.9, "RPBE": null, "ωB97M-V on a cluster": 3.5}, "spread_in_decades": 1.7}, {"celsius": 600, "log10_per_second": {"r²SCAN+rVV10": 7.5, "CCSD(T) on a cluster": 6.5, "HSE06-D3(BJ)": 6.7, "rev-vdW-DF2": 7.5, "RPBE": null, "ωB97M-V on a cluster": 6.7}, "spread_in_decades": 1.0}]}, {"of": "Backwards from the path's end over the saddle. The molecule can desorb instead, so this doesn't rank gases by how readily they react.", "rates": [{"celsius": 25, "log10_per_second": {"r²SCAN+rVV10": -7.9, "CCSD(T) on a cluster": -10.4, "HSE06-D3(BJ)": -8.4, "rev-vdW-DF2": -6.8, "RPBE": -13.1, "ωB97M-V on a cluster": -9.5}, "spread_in_decades": 3.6}, {"celsius": 250, "log10_per_second": {"r²SCAN+rVV10": 0.6, "CCSD(T) on a cluster": -0.8, "HSE06-D3(BJ)": 0.3, "rev-vdW-DF2": 1.2, "RPBE": null, "ωB97M-V on a cluster": -0.3}, "spread_in_decades": 2.0}, {"celsius": 600, "log10_per_second": {"r²SCAN+rVV10": 5.1, "CCSD(T) on a cluster": 4.3, "HSE06-D3(BJ)": 4.9, "rev-vdW-DF2": 5.5, "RPBE": null, "ωB97M-V on a cluster": 4.6}, "spread_in_decades": 1.2}]}]}, "notes": ["A separate search over sites and conformers found no product of this equation alone that lies more than 0.05 eV below this path's."], "states": {"about": "All of these are r²SCAN+rVV10's, unless a key names another method. An atom's number is its place in the cell, and a bonded neighbour is any atom within about 1.3 times the sum of the covalent radii, which at a saddle can be a mere contact. Energies count from the surface before the step, with any arriving gas far away. An imaginary wavenumber is from DFT's curvature along a direction that the optimiser's model gave, so its size is roughly a lower limit. Stiff vibrations are the harmonic ones above 1300 cm⁻¹, of the atoms around the reacting bonds alone. A slab's gap and edges are those of the whole thin slab at its k-points, surface states and underside included, so they aren't the material's own. Where a molecule has no bound empty level, its LUMO is a state of its box. The dipole is the whole cell's, and is positive where its positive end is on top. Bader's charges are from VASP's smooth valence density, in basins that critic2 found, and in tests lay up to 0.23 e from those of our DFT code (about 6% of Si's, and 10% of H's). ", "in_order": [{"state": "the surface before the step", "is": "a minimum", "lengths_Å": {"Si79–N69": 1.77, "Si79–N104": 1.95}, "stiff_vibrations_per_cm": [1592, 3389, 3521], "bonded_neighbours_Å": {"N69": "Si81 1.71, Si51 1.76, Si79 1.77", "Si79": "F118 1.61, F119 1.62, F121 1.65, N69 1.77, N104 1.95", "N104": "H114 1.02, H111 1.02, Si81 1.80, Si79 1.95"}, "bader_charges_e": {"N69": -2.29, "Si79": 3.23, "N104": -1.74}, "gap_eV": {"r²SCAN+rVV10": 4.09, "HSE06-D3(BJ)": 4.7}, "band_edges_from_the_vacuum_eV": {"r²SCAN+rVV10": {"highest_filled": -4.98, "lowest_empty": -0.89}, "HSE06-D3(BJ)": {"highest_filled": -5.64, "lowest_empty": -0.94}}, "dipole_e_Å": 0.46, "angles_deg": {"Si79–N104–Si81": 89}}, {"state": "the arriving gas", "is": "a molecule of H₂O", "lengths_Å": {"O123–H124": 0.96}, "stiff_vibrations_per_cm": [1629, 3778, 3882], "bonded_neighbours_Å": {"O123": "H124 0.96, H125 0.96", "H124": "O123 0.96"}, "bader_charges_e": {"O123": -1.25, "H124": 0.62}, "homo_lumo_gap_eV": {"r²SCAN+rVV10": 7.19, "HSE06-D3(BJ)": 7.95}}, {"state": "the adsorbed complex", "is": "a minimum off the path, the lowest that was found with the gas whole, which may lie at another site", "energy_eV": -0.65, "lengths_Å": {"O123–H124": 0.96, "H125–N78": 1.85, "O123–H101": 2.17}, "stiff_vibrations_per_cm": [1593, 1673, 3241, 3304, 3521, 3805], "bonded_neighbours_Å": {"N78": "H102 1.03, Si54 1.74, Si60 1.74", "H101": "N77 1.01", "O123": "H124 0.96, H125 0.99", "H124": "O123 0.96", "H125": "O123 0.99"}, "bader_charges_e": {"N78": -1.98, "H101": 0.48, "O123": -1.29, "H124": 0.61, "H125": 0.65, "sum over the atoms from the gas": -0.03}, "gap_eV": {"r²SCAN+rVV10": 4.24, "HSE06-D3(BJ)": 4.86}, "dipole_e_Å": 0.4}, {"state": "the path's start", "is": "a minimum", "energy_eV": -0.62, "lengths_Å": {"Si79–O123": 1.93, "N69–H124": 2.58, "O123–H124": 1.01, "Si79–N69": 1.95, "Si79–N104": 1.91}}, {"state": "the saddle", "is": "a saddle", "energy_eV": 0.12, "lengths_Å": {"Si79–O123": 1.82, "N69–H124": 1.52, "O123–H124": 1.09, "Si79–N69": 2.53, "Si79–N104": 1.88}, "angles_deg": {"H124–O123–Si79": 90, "N69–Si79–O123": 68, "N104–Si79–O123": 82, "O123–H124–N69": 146, "Si79–N69–H124": 56}, "imaginary_wavenumber_per_cm": 506, "stiff_vibrations_per_cm": [1492, 1598, 2055, 3061, 3195, 3494], "bonded_neighbours_Å": {"N69": "Si81 1.67, Si51 1.71", "Si79": "F119 1.60, F118 1.64, F121 1.64, O123 1.82, N104 1.88", "N104": "H114 1.02, H111 1.03, Si81 1.84, Si79 1.88", "O123": "H125 1.00, H124 1.09, Si79 1.82", "H124": "O123 1.09"}, "bader_charges_e": {"N69": -2.17, "Si79": 3.25, "N104": -1.76, "O123": -1.43, "H124": 0.63}, "gap_eV": {"r²SCAN+rVV10": 3.95, "HSE06-D3(BJ)": 4.55}, "dipole_e_Å": 0.45}, {"state": "the path's end", "is": "a minimum", "energy_eV": -1.15, "lengths_Å": {"Si79–O123": 1.68, "N69–H124": 1.02, "O123–H124": 1.94, "Si79–N69": 3.45, "Si79–N104": 1.97}, "stiff_vibrations_per_cm": [1561, 3163, 3419, 3459, 3790], "bonded_neighbours_Å": {"N69": "H124 1.02, Si81 1.69, Si51 1.72", "Si79": "F119 1.60, F118 1.62, F121 1.64, O123 1.68, N104 1.97", "N104": "H114 1.02, H111 1.04, Si81 1.82, Si79 1.97", "O123": "H125 0.96, Si79 1.68", "H124": "N69 1.02"}, "bader_charges_e": {"N69": -2.02, "Si79": 3.26, "N104": -1.72, "O123": -1.45, "H124": 0.48}, "gap_eV": {"r²SCAN+rVV10": 4.12, "HSE06-D3(BJ)": 4.76}, "dipole_e_Å": 0.14}, {"state": "the surface after the step", "is": "a minimum", "lengths_Å": {"N69–H124": 1.02}, "stiff_vibrations_per_cm": [1554, 3469, 3474, 3558], "bonded_neighbours_Å": {"N69": "H124 1.02, Si81 1.72, Si51 1.73", "N104": "H111 1.01, H114 1.01, Si81 1.73", "H124": "N69 1.02"}, "bader_charges_e": {"N69": -1.95, "N104": -1.65, "H124": 0.42}, "gap_eV": {"r²SCAN+rVV10": 4.04, "HSE06-D3(BJ)": 4.59}, "band_edges_from_the_vacuum_eV": {"r²SCAN+rVV10": {"highest_filled": -4.8, "lowest_empty": -0.75}, "HSE06-D3(BJ)": {"highest_filled": -5.46, "lowest_empty": -0.87}}, "dipole_e_Å": 0.68}, {"state": "the leaving gas", "is": "a molecule of SiHOF₃", "lengths_Å": {"Si79–O123": 1.6}, "stiff_vibrations_per_cm": [3871], "bonded_neighbours_Å": {"Si79": "F118 1.56, F121 1.57, F119 1.57, O123 1.60", "O123": "H125 0.96, Si79 1.60"}, "bader_charges_e": {"Si79": 3.28, "O123": -1.44}, "homo_lumo_gap_eV": {"r²SCAN+rVV10": 8.53, "HSE06-D3(BJ)": 9.32}}]}, "structures": {"about": "Positions in Å of the reacting groups and the atoms that hold them, with the vacuum along +z. The minima and saddles are r²SCAN+rVV10's. The slab is periodic in its plane, so two bonded atoms may be printed a cell apart.", "the path's start": "Si51 1.67 11.82 11.38; N69 0.81 10.98 12.63; Si79 1.09 10.95 14.57; Si81 -0.87 11.15 12.74; N104 -0.82 10.92 14.53; H111 -1.30 11.65 15.04; H114 -1.19 10.04 14.87; F118 1.09 12.62 14.66; F119 1.12 10.77 16.20; F121 2.74 10.80 14.42; O123 0.92 9.03 14.52; H124 0.61 8.62 13.64; H125 1.72 8.48 14.74", "the saddle": "Si51 1.67 11.78 11.36; N69 0.79 10.87 12.52; Si79 0.96 11.12 15.03; Si81 -0.84 11.11 12.74; N104 -0.85 10.92 14.57; H111 -1.52 11.60 14.95; H114 -1.18 9.99 14.83; F118 0.76 12.74 14.92; F119 0.87 10.87 16.61; F121 2.58 11.22 14.81; O123 1.04 9.38 14.51; H124 1.02 9.71 13.47; H125 1.78 8.74 14.68", "the path's end": "Si51 1.71 11.85 11.29; N69 0.77 10.90 12.38; Si79 0.52 11.68 15.73; Si81 -0.86 11.11 12.77; N104 -0.84 10.86 14.57; H111 -1.75 11.22 14.89; H114 -0.84 9.86 14.76; F118 0.20 13.07 14.96; F119 -0.45 11.33 16.96; F121 1.68 12.37 16.67; O123 1.58 10.53 15.12; H124 1.28 10.59 13.20; H125 2.43 10.63 15.55"}, "notes_on_the_results": {"doubts": ["At the path's end what is to leave is still bonded to an overfull atom (Si79–N104). No sound way on from there was found, so a higher saddle may follow."]}, "run_times": ["search for the lowest product with the learned potential PET-MAD and D3(BJ), 3 runs (120 to 125 atoms): 474 to 644 s each on 16 vCPUs (AMD EPYC, Intel Xeon).", "relaxations with the learned potential PET-MAD and D3(BJ) (122 atoms): 803 s on 8 vCPUs (AMD EPYC).", "search for the step's paths with the learned potential PET-MAD and D3(BJ) (125 atoms): 2,928 s on 16 vCPUs (Intel Xeon).", "starts for a second search with the learned potential PET-MAD and D3(BJ) (125 atoms): 390 s on 8 vCPUs (AMD EPYC).", "searches for saddles and their ends with a learned potential, and not DFT (125 atoms): 102 s on one shared H100.", "single points on a second search's paths with the learned potential PET-MAD and D3(BJ) (125 atoms): 122 s on 4 vCPUs (Intel Xeon).", "first guesses at the step's saddles with the learned potential PET-MAD and D3(BJ) (125 atoms): 303 s on 16 vCPUs (Intel Xeon).", "relaxations with a learned potential, and not DFT (119 atoms): 32 s on one shared H100.", "checks of the proposed structures with the learned potential PET-MAD and D3(BJ) (125 atoms): 51 s on 8 vCPUs (AMD EPYC).", "search for adsorbed complexes with the learned potential PET-MAD and D3(BJ) (125 atoms): 1,113 s on 16 vCPUs (AMD EPYC).", "single points of a molecule or a capped cluster in HSE06-D3(BJ), ωB97M-V, r²SCAN+rVV10, in a triple-zeta basis, in PySCF, 4 runs (3 to 19 atoms): 12 to 128 s each on 8 vCPUs (AMD EPYC, Intel Xeon).", "CCSD(T) of a molecule or a capped cluster in a triple-zeta basis, with MP2 in a quadruple-zeta one, in PySCF, 4 runs (19 to 22 atoms): 1,144 to 3,423 s each on 16 vCPUs (AMD EPYC, Intel Xeon).", "CCSD(T) of a molecule or a capped cluster in a triple-zeta basis, with MP2 in a quadruple-zeta one, in PySCF, 3 runs (3 to 16 atoms): 6 to 140 s each on 8 vCPUs (AMD EPYC, Intel Xeon).", "single points of a molecule or a capped cluster in HSE06-D3(BJ), ωB97M-V, r²SCAN+rVV10, in a triple-zeta basis, in PySCF, 3 runs (22 atoms): 154 to 185 s each on 16 vCPUs (AMD EPYC, Intel Xeon)."]}